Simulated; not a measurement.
{"formula": "La4Rh2I", "space_group": "R-3m", "property": "plasma frequency and Fermi velocity", "method": {"name": "r²SCAN+rVV10", "program": "The DFT code and BoltzTraP2 26.3.1", "known_error": "In our tests on 28 metals, its plasma frequencies missed the measured ones by 13% in the median and were mostly too high, most of all in the magnets Fe and FeSn, at 1.7 and 2.6 times the measured."}, "notes": ["BoltzTraP2 interpolated the bands from 702 irreducible k-points. The sums over the Fermi surface are at 300 K, without spin–orbit coupling. The plasma frequency is Drude's, unscreened. All electrons are taken to have one mean free path λ, which isn't calculated. Correlations that make electrons heavier are left out."], "values": {"plasma_frequency_eV": 2.51, "rms_fermi_velocity_1e5_m_per_s": 2.98, "resistivity_times_mean_free_path_1e-16_ohm_m2": 25.3, "lowest_plasma_frequency_eV": 1.8, "highest_plasma_frequency_eV": 2.79, "resistivity_times_mean_free_path_along_best_axis_1e-16_ohm_m2": 21.6, "resistivity_times_mean_free_path_along_worst_axis_1e-16_ohm_m2": 39.0}, "structure": {"cell": {"a": 4.198, "c": 44.302}, "sites": [["La", "6c", 0, 0, 0.1264], ["La", "6c", 0, 0, 0.2754], ["Rh", "6c", 0, 0, 0.4257], ["I", "3a", 0, 0, 0]], "relaxed_in": "r²SCAN+rVV10", "starting_structure": "a calculated one from the Open Quantum Materials Database"}, "ground_state": {"method": "r²SCAN+rVV10", "program": "dft", "energy_above_hull_meV_per_atom": 39, "magnetic_order": "none"}, "notes_on_the_results": {"notes": ["The plasma frequency is 2.79 eV in the ab plane and 1.80 along c, with a root mean square of 2.51. On their own k-mesh, these sums have 0.87 states per eV and atom at the Fermi level.", "The resistivity times λ is 21.6 × 10⁻¹⁶ Ω m² in the ab plane and 39.0 along c, with a harmonic mean of 25.3."]}, "run_times": {"this_property": ["r²SCAN+rVV10 single point with band energies (7 atoms, 200 k-points, bands at 49 k-points): 13 s on 4 vCPUs (Intel Xeon).", "r²SCAN+rVV10 single point with band energies, 6 runs (7 atoms, 200 k-points): from 8 s (bands at 320 k-points) to 40 s (bands at 702 k-points) on 16 vCPUs, summing to 2.2 min.", "BoltzTraP2, band interpolation and Boltzmann transport, 4 runs (7 atoms, 5 bands): from 3 s (49 irreducible k-points) to 4 s (702 irreducible k-points) on 4 vCPUs (AMD EPYC), summing to 13 s.", "Together these used 37 vCPU-minutes."]}}